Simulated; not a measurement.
{"formula": "UOsGa5", "space_group": "P4/mmm", "property": "magnetic ground state among collinear orders", "method": {"name": "r²SCAN", "program": "dft", "known_error": "On compounds of Ce, Yb and the actinides in our tests, it told rightly whether a magnet has a net moment or is an antiferromagnet in 29 of 41, and gave moments to 30 of 43 that have no magnetic order."}, "notes": ["The moments are spins alone, and a site's is that within a sphere whose radius is about 0.4 of its atom's shortest bond.", "The values with spin–orbit coupling rest on a further run, with no atom moved and the spins started along c. All the others leave it out.", "A partly filled 5f shell has several states in r²SCAN, and a calculation can end in one that is up to 0.1 eV per atom above the lowest, with another gap and another ranking of the magnetic orders. In our tests, r²SCAN's volumes for metals with moments on uranium ran from 4% too small to 7% too large.", "The moments on uranium are the spins alone, without the orbital moment, which opposes the spin and is usually as large or larger. The real moments on uranium, and their order, may be quite different, and in many such metals they vanish.", "The fillings of the 5f orbitals in these states weren't compared, so some of the difference between them may not be a coupling of the spins.", "DFT can miss strong correlation in the 5f bands of uranium, so the real states at the Fermi level may be quite different.", "r²SCAN can give a metal moments that are too large, or that the real one lacks, and can choose the wrong order."], "caution": "Some of these results are doubtful; see the notes after them.", "structure": {"cell": {"a": 4.355, "c": 6.715}, "sites": [["U", "1a", 0, 0, 0], ["Os", "1b", 0, 0, 0.5], ["Ga", "1c", 0.5, 0.5, 0], ["Ga", "4i", 0, 0.5, 0.3036]], "relaxed_in": "r²SCAN", "starting_structure": "a calculated one from the Materials Project"}, "values": {"magnetic_order": "antiferromagnetic", "kind_of_order_is_decided_in_this_method": true, "net_moment_μB_per_formula_unit": 0.0, "site_moments_μB": {"U": [2.19, -2.19], "Os": [0.09, -0.09]}, "with_spin_orbit": {"sizes_of_spin_moments_μB": {"U": 1.99}}, "without_it_on_the_same_k_points": {"sizes_of_spin_moments_μB": {"U": 2.19}}, "list_of_orders": [{"order": "the ground state's order (spins opposed in all of the U–U pairs at 4.37 Å and none at 6.70 Å)", "energy_meV_per_magnetic_atom": -158}, {"order": "spins opposed in all of the U–U pairs at 4.37 Å and all at 6.70 Å", "energy_meV_per_magnetic_atom": -128}, {"order": "spins opposed in half of the U–U pairs at 4.37 Å and none at 6.70 Å", "energy_meV_per_magnetic_atom": -118}, {"order": "spins opposed in half of the U–U pairs at 4.37 Å and all at 6.70 Å", "energy_meV_per_magnetic_atom": -98}, {"order": "parallel spins", "energy_meV_per_magnetic_atom": 0}]}, "measured": ["Measurements find no magnetic order among its U atoms (quoted by Kaneko et al., Physica B Condensed Matter, 2003)."], "ground_state": {"method": "r²SCAN", "program": "dft", "energy_above_hull_meV_per_atom": 0}, "notes_on_the_results": {"notes": ["By their coarse meshes of k-points, the list's energies can be several meV off.", "Spins are opposed in all of the U–U pairs at 4.35 Å and in none at 6.16 Å. The spins form alternating (110) layers, 3.1 Å apart.", "This is the lowest state found from seven collinear starts. The list's distances and energies, per U, are from rougher runs with fewer k-points, on the structure relaxed from parallel spins. With the two compared states relaxed and with the full k-points, this state lies 152 meV per U below parallel spins. The list leaves out further states, from +44 up."]}}